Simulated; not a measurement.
{"material": "amorphous Tb₀.₈B₀.₂O₁.₅ on 4H-SiC", "family": "amorphous insulators on GaN and silicon carbide", "design": {"channel": "4H-SiC", "host": "Tb", "guest": "B", "share": 0.2, "nitrogen": 0}, "what": "band alignment of amorphous Tb₀.₈B₀.₂O₁.₅ on 4H-SiC(0001)", "method": "The line-up is the mean of 10 stacks in r²SCAN, and the insulator's edges are the median of 6 vibrating cells in dielectric-dependent PBE0. All were quenched with the learned potential PET-MAD. The channel's edges are HSE06's, with spin–orbit coupling. The code is our DFT code, but for the channel's lattice and spin–orbit shift and the permittivity, which are VASP's. The interfaces are abrupt, with no interlayer. A stack has a gap if r²SCAN gives it over 0.3 eV at its one k-point. The others are averaged in, and the barriers are unsound if they are the majority. The optical permittivity is from r²SCAN in VASP.", "check_against_measurements": {"summary": "Barriers for holes were compared with 18 photoemission values from three groups, mostly of simple oxides on GaN. A change of insulator within one group's values was 0.63 eV off, against 1.03 eV for predicting no change, but among the metal oxides alone it was hardly better than predicting no change. Barriers for electrons failed the same check (1.6 eV off, no better than no change), and oxynitrides, the interface's own dipole and the other properties are unchecked.", "properties": {"barrier for holes": {"bar": "missed, with an error in a change of 0.63 eV, where 0.5 was allowed and predicting no change gives 1.03", "least_change_taken_as_resolved": "0.65 eV"}}, "failed": {"barrier for electrons": "an error in a change of 1.63 eV, against a bar of 0.50 and 1.60 for predicting no change"}}, "known_limit": "Against 12 measured cases on GaN and SiC, ten of this method's conduction edges were within about 0.8 eV, as often high as low. MgO's was about 3 eV too low, and that of an oxide of Al and Ti 1.5 eV too high. So a change in the barrier for electrons between insulators was no better than predicting none. Where our DFT code holds a lanthanide's 4f shell in the core, it uses pslibrary's PAW files with an added f projector. That projector was set by agreement with VASP, so a repeat in VASP isn't wholly independent.", "caveats": ["The learned potential treated Tb as Y. DFT has Tb with its 4f shell in the core, so the edges leave out any 4f levels.", "By our own rule, a cell is partly crystallised if its cations' strongest Bragg peak is over half a perfect crystal's. Glassy ones have 0.15 to 0.4 of it, and some lie between.", "The hybrid's gaps of these glasses can miss those of real films by about 2 eV either way. Silica's is 9.9 eV against a measured 8.9 (Afanas'ev and Stesmans, 2000), and MgO's barriers on GaN are 2.3 eV for holes and 0.1 for electrons, against a measured 1.2 and 2.8 (Supardan and colleagues, 2019)."], "percent_of_stacks_with_a_gap": 100.0, "channel_gap_ev": 3.137, "values": {"electron_barrier_ev": 0.431, "hole_barrier_ev": 2.323, "insulator_gap_ev": 5.891, "density_g_cm3": 7.286, "optical_permittivity": 3.639}, "standard_errors_of_sampling": {"electron_barrier_ev": 0.11, "hole_barrier_ev": 0.089, "insulator_gap_ev": 0.118, "density_g_cm3": 0.064, "optical_permittivity": 0.026}, "partly_crystallised_but_counted_with_the_rest": {"stacks": "0 of 10", "cells_of_the_glass": "0 of 6"}, "definitions": "The barrier for holes is the channel's valence edge less the insulator's, and that for electrons is the insulator's conduction edge less the channel's. By our own rule, the glass's valence edge passes over one filled level for every 20 anions, which in oxides usually puts it 0.2 to 0.7 eV under the highest, and with nitrogen can put it further. Its conduction edge passes over up to as many empty levels that are spread over fewer than ten atoms.", "run_times": ["r²SCAN and HSE06 on the channel's crystal in our DFT code (8 atoms): 8 s on 16 vCPUs (Intel Xeon).", "melt, quench and vibrations of the glass with PET-MAD, 6 runs (100 atoms): 1,141 to 2,041 s each on 4 vCPUs (AMD EPYC, Intel Xeon).", "r²SCAN relaxation of the glass in our DFT code, 6 runs (100 atoms): 145 to 652 s each on 16 vCPUs (AMD EPYC).", "levels of the glass in our DFT code, once with HSE06 and twice with dielectric-dependent PBE0, 6 runs (100 atoms): 186 to 471 s each on 16 vCPUs (AMD EPYC, Intel Xeon).", "melt and quench of the insulator on the channel with PET-MAD, 10 runs (280 atoms): 829 to 5,136 s each on 16 vCPUs (AMD EPYC, Intel Xeon).", "r²SCAN relaxation of the stack in our DFT code, 10 runs (376 atoms): 219 to 445 s each on 16 vCPUs (AMD EPYC)."]}